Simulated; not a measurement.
{"formula": "CaPd6Au6", "space_group": "Immm", "property": "orbital make-up of the electronic states", "method": {"name": "r²SCAN, with Löwdin's projections of the states", "program": "our DFT code", "known_error": "In our tests on 61 crystals, our DFT code and VASP agreed within 0.05 eV on a centre and 1 point on a share nine times in ten, but another choice of orbitals often changes a share by 10 to 60% of itself, and typically moves a centre by 0.1 eV, or by 0.3 for an early metal's d and 0.7 for a metal's p."}, "notes": ["Our DFT code projects the states on free atoms' orbitals, made orthogonal by Löwdin's method, and our own script averages over energy, so counts and shares are approximate.", "A shell's centre is the mean energy of the middle 80% of its filled states, over all its element's atoms, and its marks are the means around their 10% and 90% points. Its count includes its share of the bonds, so a formally empty shell has one too.", "Energies are from the Fermi level, and states are counted down to −12 eV. A shell may have gaps between its marks, so its centre is a mean and needn't be a level. Weight in a distant band can pull a mark far out, and the centre too.", "Densities of states are of both spins, and are converged to about 5%, except beside narrow peaks and in dips. Those at the Fermi level are averaged over about 0.1 eV, so beside a steep edge they take in its tail.", "The rest of the states lies in shells that aren't named, such as most elements' outer s, or in no orbital, as between the atoms. Most metals' empty p shells aren't projected on, so their neighbours' counts and shares take in part of that weight.", "The empty d shell of Ca is projected on for the shares, and not for the counts.", "The d shell of Ca is wide enough to take in part of the neighbours' states, so its weight at the Fermi level can be too high.", "These states are calculated without spin–orbit coupling, which would split Au 5d."], "structure": {"cell": {"a": 5.383, "b": 9.192, "c": 9.253}, "sites": [["Ca", "2a", 0, 0, 0], ["Pd", "4h", 0, 0.2669, 0.5], ["Pd", "8k", 0.25, 0.25, 0.25], ["Au", "4g", 0, 0.3369, 0], ["Au", "4i", 0, 0, 0.3458], ["Au", "4j", 0.5, 0, 0.197]], "relaxed_in": "r²SCAN", "starting_structure": "a calculated one from the Alexandria database"}, "values": {"filled_shells": {"Pd 4d": {"electrons_per_atom": 9.4, "centre_eV": -2.43, "lower_mark_eV": -5.0, "upper_mark_eV": -0.7}, "Au 5d": {"electrons_per_atom": 9.8, "centre_eV": -3.91, "lower_mark_eV": -5.4, "upper_mark_eV": -1.7}}, "states_at_the_fermi_level_per_eV_per_atom": 0.47, "mean_states_per_eV_per_atom_in_ranges_from_the_fermi_level": {"−1.5 to 0 eV": 1.32, "−0.3 to 0 eV": 0.58, "0 to 0.3 eV": 0.39, "0 to 1.5 eV": 0.32}, "shares_at_the_fermi_level_percent": {"Pd 4d": 62, "Au 5d": 12, "Ca 3d": 2, "the rest": 24}, "states_at_the_fermi_level_per_eV_per_atom_of_its_element": {"Ca 3d": 0.12, "Pd 4d": 0.62, "Au 5d": 0.12}}, "ground_state": {"method": "r²SCAN", "program": "our DFT code", "energy_above_hull_meV_per_atom": 41, "magnetic_order": "none"}, "notes_on_the_results": {"notes": ["Within 1.5 eV of the Fermi level the density of states, per eV and atom and averaged over about 0.1 eV, is highest (2.28) at −1.40 eV. Within 1.5 eV of the Fermi level it is lowest (0.24) at the upper end of that range."]}, "run_times": {"this_property": ["Our DFT code, r²SCAN single point with density of states, 2 runs (13 atoms, 8×8×8 k-mesh, 14×14×14 k-mesh for the density of states): 46 s to 2.3 min each on 16 vCPUs.", "Of these, the runs added for the analysis of the shells (methods run: r²SCAN) used 12 vCPU-minutes.", "Of these, the runs added for the analysis of the Fermi level (methods run: r²SCAN) used 37 vCPU-minutes.", "A calculation may also rest on runs that weren't added for it."]}}